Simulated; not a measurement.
{"material": "amorphous InGaZnO₄", "defect": "As in place of In", "method": "These results are calculated by density functional theory, in the hybrid HSE06 unless a key names another functional. The film is modelled by 6 periodic cells, with no surface, which were chosen from 8 for a low energy and a wide gap. First the learned potential PET-MAD-S 1.6 quenched them from the melt at about 60 K/ps, with springs to keep hot anions from pairing. r²SCAN then aged each by keeping whichever of over 100 local disturbances lowered it, and r²SCAN+rVV10 relaxed it to zero stress. Plain r²SCAN then relaxed its atoms once more. Each site is a random In atom of a cell. The film only relaxes about the defect, and isn't melted or annealed with it, so an impurity that was there during growth may be bonded otherwise. Our plane-wave PAW DFT code relaxed each charge at fixed volume and spin, first in r²SCAN (500 eV) from distorted starts and from the neighbouring charges' structures, and then in HSE06 (450 eV) from the best of those, at the k-point (¼, ¼, ¼), with Γ too for the band edges. Spin–orbit coupling and zero-point motion are left out. Charged cells have Kumagai and Oba's correction, and vertical levels that of Gake et al., both in our own code, with the film's dielectric constants from perturbation theory in r²SCAN, at Γ in one to three of its cells.", "known_error": "In our tests, mostly on vacancies, H and main-group guests in oxides and nitrides, a site's thermodynamic level in HSE06 moved by 0.05 eV in VASP at the same structures (root mean square), by 0.2 in a cell four times as large, and by 0.2 with 60% more starts, which moved a mean of six sites by 0.1. Most hardly moved, and a few by 1 eV or more. Those starts moved HSE06's vertical levels by 0.4 eV, and formation energies in both HSE06 and r²SCAN by 0.2, apart from two sites in Si₃N₄. Where we compared them, HSE06's gaps of such cells lay from about 1.5 eV under measured ones (SiO₂ and AlN) to about 1 over (Nb₂O₅), so whether a level near an edge is in a real film's gap isn't settled.", "check_against_measurements": "In HSE06, eleven vertical levels in amorphous oxides were 0.9 eV from measured absorption, photoemission and detrapping energies (root mean square), which misses our bar of 0.6, though an absorption also has the attraction that these leave out. The error in a change was 1.2 eV, against 2.1 for predicting none. HSE06's thermodynamic levels in two silicate glasses failed against redox potentials in melts: under 80% of pairs were in order, and changes were worse than predicting none. A melt compensates each charge and these cells don't, and the errors follow the defect's charge, by about 1 eV for each unit.", "definitions": "A level is the Fermi level at which two relaxed charges are equal in energy, whatever barrier lies between them. A vertical level keeps the atoms of its first charge, and has no attraction between electron and hole. Each method's edges are its own highest filled and lowest empty levels of the same cell with nothing added. They can be tail states, and they and the film's own traps can lie on the miscoordinated atoms that a fast quench leaves. U is the level at which a charge gains an electron less that at which it loses one. It is given only at sites where every carrier is on or beside the defect, and the spin on the As changes in both steps with no bond between anions made or broken, so its mean needn't be the difference of the mean levels. A carrier counts as spread if under about half of it lies in a sphere of 15 atoms' volume. So small a cell can't hold a shallow, hydrogen-like state. A state with no unpaired electron is spin-restricted. Each method has its own state of each charge, which is the lowest that it found, except that one with a spread carrier has to be 0.7 eV lower to count, and one with a carrier trapped elsewhere 0.5 eV. Charges that weren't tried can be lower, as the film itself can trap further carriers. A bond is any contact within 0.45 Å of the covalent radii's sum that no third atom bridges at over 80°. Formation energies have the Fermi level at the method's own valence edge, and exchange atoms with black As and tetragonal In. They leave out what the glass itself gained, where undoing the defect shows a gain. If the As held all the change, its formal valence would be the charge plus 3. An atom's spin or share is that in its Voronoi cell.", "charges_tried": ["+2", "+1", "0", "−1"], "site": "5 of 6", "place_angstrom": [6.97, 5.19, 2.85], "bonds_of_the_In_that_was_there_in_r2scan": "O at 2.10, O at 2.13, O at 2.15, O at 2.27, O at 2.34, O at 2.41 Å", "the_host_cells_atoms_by_number_of_bonds_in_r2scan": {"Ga": {"4": 8, "5": 6, "6": 1}, "In": {"5": 9, "6": 6}, "O": {"3": 26, "4": 33, "5": 1}, "Zn": {"4": 9, "5": 6}}, "structure_before_relaxing_made_from_the_r2scan_host": {"lattice_angstrom": [[10.6, -0.059, 0.395], [-0.066, 11.175, 0.141], [0.393, 0.138, 10.858]], "positions_angstrom": {"Ga1": [1.38, 1.58, 4.5], "Ga2": [7.53, 7.0, 7.79], "Ga3": [9.62, 3.79, 11.62], "Ga4": [6.83, 8.03, 1.94], "Ga5": [9.24, 5.79, 5.77], "Ga6": [1.79, 3.6, 10.09], "Ga7": [7.7, 9.01, 9.91], "Ga8": [8.9, 9.95, 2.84], "Ga9": [10.63, 9.94, 10.48], "Ga10": [6.16, 10.02, 4.34], "Ga11": [10.18, 0.3, 7.82], "Ga12": [4.55, 5.73, 8.02], "Ga13": [0.6, 0.94, 1.08], "Ga14": [3.79, 7.86, 2.95], "Ga15": [2.96, 10.73, 3.1], "In16": [4.74, 8.88, 8.29], "In17": [4.04, 1.18, 6.01], "In18": [5.61, 6.95, 5.17], "In19": [2.23, 6.42, 6.03], "In20": [8.05, 1.34, 9.71], "In21": [6.56, 4.03, 5.97], "In22": [4.73, 2.64, 8.94], "In23": [10.04, 5.07, 8.82], "In24": [2.7, 0.05, 8.93], "In25": [8.59, 1.82, 3.44], "In26": [10.65, 8.45, 7.77], "In27": [0.81, 7.82, 3.64], "In28": [9.82, 7.12, 0.9], "In29": [0.23, 4.5, 3.02], "O30": [0.6, 2.84, 11.37], "O31": [8.21, 6.08, 9.19], "O32": [2.21, 4.14, 2.46], "O33": [0.51, 6.43, 2.05], "O34": [2.48, 11.25, 4.87], "O35": [0.88, 3.6, 8.49], "O36": [1.32, 8.24, 10.39], "O37": [10.33, 5.34, 10.89], "O38": [8.12, 6.76, 2.06], "O39": [5.58, 7.15, 3.04], "O40": [2.74, 2.77, 5.14], "O41": [0.54, 1.57, 6.31], "O42": [2.83, 6.67, 3.99], "O43": [5.39, 4.55, 9.18], "O44": [3.86, 10.44, 7.25], "O45": [8.47, 1.33, 7.61], "O46": [1.84, 1.09, 2.49], "O47": [6.68, 8.7, 5.5], "O48": [3.15, 2.37, 10.46], "O49": [8.86, 3.96, 2.55], "O50": [7.97, 11.05, 4.67], "O51": [1.2, -0.35, -0.07], "O52": [6.78, 8.56, 8.34], "O53": [3.13, 1.77, 7.86], "O54": [9.65, 8.81, 4.06], "O55": [5.58, 0.54, 4.77], "O56": [8.51, 3.34, 10.25], "O57": [6.19, 5.92, 7.02], "O58": [2.16, 9.14, 2.52], "O59": [5.65, 2.38, 6.96], "O60": [4.06, 10.01, 10.06], "O61": [4.07, 7.58, 6.56], "O62": [4.29, 9.35, 4.07], "O63": [10.51, 2.56, 4.36], "O64": [3.48, 7.29, 1.2], "O65": [7.12, 10.67, 10.28], "O66": [7.86, 2.65, 5.19], "O67": [10.95, 5.73, 5.14], "O68": [5.98, 4.92, 0.96], "O69": [9.68, 0.44, 2.34], "O70": [9.35, 9.18, 1.2], "O71": [4.34, 11.2, 1.99], "O72": [1.4, 8.38, 5.66], "O73": [4.21, 7.08, 9.25], "O74": [0.95, 6.62, 7.83], "O75": [9.0, 7.33, 6.73], "O76": [7.11, 1.85, 1.99], "O77": [5.32, 4.84, 4.45], "O78": [6.61, 8.07, 11.09], "O79": [1.01, 10.21, 8.31], "O80": [9.51, 10.02, 7.08], "O81": [9.87, 11.61, 9.85], "O82": [7.02, 9.69, 2.68], "O83": [9.47, 8.56, 9.65], "O84": [2.6, 5.19, 10.42], "O85": [4.55, 2.83, 2.53], "O86": [6.02, 1.85, 10.33], "O87": [9.13, 4.42, 7.02], "O88": [7.72, 5.6, 4.8], "O89": [3.25, 4.88, 7.04], "Zn90": [2.38, 8.95, 0.52], "Zn91": [7.26, 0.97, 6.08], "Zn92": [7.14, 4.77, 10.0], "Zn93": [3.66, 4.05, 3.83], "Zn94": [3.07, 9.4, 5.75], "Zn95": [8.57, 9.28, 5.63], "Zn96": [1.99, 3.18, 6.99], "Zn97": [5.28, 6.62, 10.97], "Zn98": [5.12, -0.26, 0.12], "Zn99": [5.55, 1.21, 2.92], "Zn100": [2.28, 5.76, 1.36], "Zn101": [5.82, 2.95, 1.01], "Zn102": [2.97, 2.49, 1.53], "Zn103": [9.54, 2.65, 6.36], "Zn104": [2.14, 6.77, 9.43], "As105": [6.97, 5.19, 2.85]}}, "gap_in_hse06_ev": 2.5, "gap_in_r2scan_ev": 1.34, "levels": [{"charges": "+2/+1", "above_valence_edge_in_hse06_ev": 1.73, "below_conduction_edge_in_hse06_ev": 0.78, "above_valence_edge_in_r2scan_ev": 0.74}, {"charges": "+1/0", "above_valence_edge_in_hse06_ev": 0.8, "below_conduction_edge_in_hse06_ev": 1.71, "above_valence_edge_in_r2scan_ev": -0.04}, {"charges": "0/−1", "above_valence_edge_in_hse06_ev": null, "below_conduction_edge_in_hse06_ev": null, "notes_on_hse06": ["Here there is no value, as a carrier is spread over the cell at charge −1."]}, {"charges": "+2/0", "above_valence_edge_in_hse06_ev": 1.26, "below_conduction_edge_in_hse06_ev": 1.24, "above_valence_edge_in_r2scan_ev": 0.35}], "vertical_levels": [{"from_charge": "+1", "to_charge": "+2", "above_valence_edge_in_hse06_ev": -0.14, "below_conduction_edge_in_hse06_ev": 2.65, "notes_on_hse06": ["Here it lies within the valence band."]}, {"from_charge": "+1", "to_charge": "0", "above_valence_edge_in_hse06_ev": 2.52, "below_conduction_edge_in_hse06_ev": -0.02, "notes_on_hse06": ["Here it lies within the conduction band."]}], "u_by_charge_in_hse06_ev": {"+1": -0.93}, "states_in_hse06": [{"charge": "+2", "unpaired_electrons": 0, "lowest_of_the_charges_tried_at_fermi_levels": "below 1.26 eV", "formation_energy_in_r2scan_ev": 0.51, "correction_included_in_hse06_ev": 0.51, "bonds_of_the_added_As": "O at 1.65, O at 1.69, O at 1.69, O at 1.72 Å", "other_minima": [{"uncorrected_energy_over_this_in_hse06_ev": 0.29, "unpaired_electrons": 0}], "unpaired_electrons_tried_in_either_method": [0], "starts": {"HSE06": 2, "r²SCAN": 13}, "largest_force_ev_per_angstrom": 0.032, "relaxed_positions_of_atoms_that_moved_over_0.15_angstrom": {"Ga3": [9.51, 3.55, 11.65], "Ga8": [8.98, 9.8, 2.75], "In16": [4.76, 8.94, 8.12], "In25": [8.73, 1.64, 3.52], "In28": [9.98, 7.03, 0.85], "In29": [0.53, 4.49, 3.1], "O32": [2.44, 4.19, 2.44], "O37": [10.15, 5.24, 10.99], "O38": [8.26, 6.84, 2.28], "O49": [9.16, 4.27, 2.67], "O56": [8.56, 3.36, 10.02], "O68": [6.64, 4.77, 1.86], "O69": [9.86, 0.25, 2.48], "O70": [9.37, 9.04, 1.13], "O73": [4.15, 7.15, 9.1], "O76": [7.94, 2.16, 1.65], "O77": [5.12, 4.89, 4.86], "O78": [6.84, 7.95, 11.14], "O85": [4.75, 2.83, 2.51], "O86": [6.11, 1.93, 10.45], "O88": [7.78, 5.54, 4.56], "O89": [3.17, 4.95, 7.16], "Zn92": [7.17, 4.63, 9.69], "Zn97": [5.16, 7.26, 10.71], "Zn99": [5.27, 1.18, 3.13], "Zn101": [6.19, 2.87, 1.23], "As105": [7.83, 5.31, 2.85]}}, {"charge": "+1", "unpaired_electrons": 1, "carriers": "on or beside the defect", "formation_energy_in_r2scan_ev": 1.25, "correction_included_in_hse06_ev": 0.11, "bonds_of_the_added_As": "O at 1.74, O at 1.78, O at 1.79, O at 1.98 Å", "atoms_with_most_spin": [{"atom": "As105", "spin": 0.37}, {"atom": "O88", "spin": 0.21, "from_the_added_atom_angstrom": 2.0, "bonds": "Ga at 1.87, As at 1.98, In at 2.43, In at 2.45 Å"}, {"atom": "O68", "spin": 0.19, "from_the_added_atom_angstrom": 1.8, "bonds": "As at 1.78, Zn at 1.96, Zn at 2.00 Å"}], "unpaired_electrons_tried_in_either_method": [1], "starts": {"HSE06": 1, "r²SCAN": 24}, "largest_force_ev_per_angstrom": 0.032, "relaxed_positions_of_atoms_that_moved_over_0.15_angstrom": {"Ga4": [6.72, 7.93, 1.98], "In16": [5.08, 8.81, 7.48], "In18": [5.66, 6.8, 5.07], "In24": [2.81, -0.17, 8.87], "In25": [8.67, 1.65, 3.57], "In29": [0.4, 4.5, 3.01], "O32": [2.33, 4.21, 2.4], "O42": [2.69, 6.72, 3.88], "O47": [6.49, 8.73, 5.66], "O48": [3.17, 2.52, 10.51], "O49": [8.96, 4.14, 2.54], "O58": [2.04, 9.27, 2.61], "O60": [4.09, 9.97, 10.25], "O61": [4.02, 7.6, 6.16], "O64": [3.42, 7.5, 1.18], "O68": [6.74, 4.7, 1.18], "O69": [9.77, 0.31, 2.43], "O73": [4.15, 7.34, 8.87], "O76": [7.26, 1.74, 2.11], "O77": [5.08, 4.82, 4.84], "O82": [7.03, 9.55, 2.76], "O84": [2.57, 5.34, 10.34], "O88": [7.73, 5.6, 4.64], "O89": [3.19, 4.94, 7.18], "Zn90": [2.17, 9.13, 0.65], "Zn94": [2.91, 9.46, 5.64], "Zn97": [4.91, 8.06, 10.51], "Zn100": [2.39, 5.85, 1.29], "Zn101": [6.04, 2.87, 1.1], "Zn104": [2.16, 6.9, 9.29], "As105": [7.5, 5.16, 2.73]}}, {"charge": "0", "unpaired_electrons": 0, "carriers": "on or beside the defect", "lowest_of_the_charges_tried_at_fermi_levels": "above 1.26 eV", "formation_energy_in_r2scan_ev": 1.2, "bonds_of_the_added_As": "O at 1.76, O at 1.79, O at 1.84 Å", "other_minima": [{"uncorrected_energy_over_this_in_hse06_ev": 0.28, "unpaired_electrons": 0}], "unpaired_electrons_tried_in_either_method": [0, 2], "starts": {"HSE06": 2, "r²SCAN": 30}, "largest_force_ev_per_angstrom": 0.026, "relaxed_positions_of_atoms_that_moved_over_0.15_angstrom": {"Ga12": [4.58, 5.79, 7.75], "In21": [6.39, 3.89, 6.27], "In25": [8.56, 1.74, 3.58], "In29": [0.38, 4.48, 3.09], "O43": [5.6, 4.29, 8.39], "O49": [9.02, 4.14, 2.56], "O50": [7.88, 11.12, 4.8], "O55": [5.44, 0.52, 4.6], "O57": [6.37, 6.08, 6.92], "O59": [5.67, 1.98, 6.98], "O68": [5.69, 4.88, 0.4], "O76": [7.24, 1.97, 2.03], "O77": [5.1, 4.84, 4.98], "O88": [7.9, 5.66, 4.56], "O89": [3.08, 4.9, 7.12], "Zn92": [7.1, 4.72, 9.7], "Zn93": [3.78, 3.98, 3.9], "Zn101": [5.93, 3.14, 1.08], "As105": [7.52, 5.15, 2.92]}}, {"charge": "−1", "unpaired_electrons": 1, "carriers": "some spread over the cell", "bonds_of_the_added_As": "O at 1.76, O at 1.79, O at 1.84 Å", "atoms_with_most_spin": [{"atom": "In21", "spin": 0.03, "from_the_added_atom_angstrom": 3.8, "bonds": "O at 2.07, O at 2.08, O at 2.17, O at 2.29, O at 2.30 Å"}], "other_minima": [{"uncorrected_energy_over_this_in_hse06_ev": 0.26, "unpaired_electrons": 1}], "unpaired_electrons_tried_in_either_method": [1], "starts": {"HSE06": 3, "r²SCAN": 17}, "largest_force_ev_per_angstrom": 0.018, "relaxed_positions_of_atoms_that_moved_over_0.15_angstrom": {"Ga12": [4.58, 5.78, 7.75], "In21": [6.4, 3.89, 6.28], "In25": [8.57, 1.73, 3.58], "In29": [0.39, 4.48, 3.1], "O43": [5.6, 4.29, 8.4], "O49": [9.02, 4.16, 2.56], "O50": [7.88, 11.11, 4.8], "O55": [5.44, 0.52, 4.59], "O57": [6.37, 6.08, 6.92], "O59": [5.68, 1.97, 6.99], "O65": [7.18, 10.7, 10.43], "O68": [5.72, 4.9, 0.42], "O76": [7.25, 1.99, 2.02], "O77": [5.1, 4.84, 4.98], "O88": [7.89, 5.68, 4.55], "O89": [3.08, 4.9, 7.13], "Zn92": [7.1, 4.72, 9.69], "Zn93": [3.78, 3.98, 3.9], "Zn101": [5.92, 3.15, 1.07], "As105": [7.52, 5.16, 2.91]}}]}